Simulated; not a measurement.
{"formula": "C15H20BrNO3", "space_group": "P2_1", "property": "relaxed structure and formation energy", "method": {"name": "r²SCAN+rVV10", "program": "dft", "known_error": "On molecular and organic crystals with hydrogen in our tests, none with a Hubbard U, it put 14 formation energies 0.1 eV per atom below their measured enthalpies, and made volumes 5% too small, on average. Its competing phases and elements may have used any of our builds. Put on one zero, their energies agreed within 0.13 meV per atom in nine of ten, but about one magnetic run in fifty ended in another state."}, "notes": ["The hull is built from a list of measured and predicted phases of these elements, in the same method. Most of those were relaxed by a learned potential and then loosely by DFT, which in a few left the potential's cell as it was.", "The formation energy leaves out zero-point energy, which matters with so much hydrogen.", "The cohesive energy is relative to free atoms, and not to free molecules.", "An organic compound can lie far above the hull and still keep, since its bonds change only over high barriers.", "The groups are judged by their atoms' distances, and leave out bonds to metals.", "A label such as C1 counts that element's sites, in the structure's order.", "The formation energy is relative to graphite, H₂ molecules, O₂ molecules, N₂ molecules and solid Br₂.", "Our list of phases has no other structure of this formula, so none was compared.", "In a crystal of molecules, the gap in r²SCAN+rVV10 was typically 35 to 45% narrower than by G₀W₀ in our tests."], "values": {"formation_energy_eV_per_atom": -0.208, "energy_above_hull_meV_per_atom": 202, "cohesive_energy_eV_per_atom": 4.64, "band_gap_eV": 3.61, "gap_is_direct": false, "least_direct_gap_eV": 3.63, "density_g_per_cm3": 1.57, "volume_Å3_per_atom": 9.03, "magnetic_order": "none", "covalent_groups_of_non_metals_per_formula_unit": {"C15H20BrNO3": 1}, "dimensions_of_bonding": 0, "is_polar": true, "nearest_neighbours_Å": {"C–H": 1.08, "C–O": 1.24, "C–N": 1.36, "C–C": 1.39, "C–Br": 1.9}, "neighbours": {"C1 and C7": "2 H at 1.09 Å (106 to 108° apart) and 2 C at 1.51 to 1.52 Å (C–C–C 111°)", "C2": "1 H at 1.11 Å, 2 O at 1.39 and 1.43 Å and 1 C at 1.51 Å", "C3, C4, C6 and C8": "1 H at 1.08 to 1.09 Å and 2 C at 1.39 to 1.40 Å (C–C–C 119 to 121°)", "C5": "2 C at 1.39 Å (122° apart) and 1 Br at 1.90 Å", "C9": "1 H at 1.10 Å, 1 O at 1.43 Å and 2 C at 1.51 and 1.54 Å", "C10": "3 C (1 at 1.39, 1 at 1.40 and 1 at 1.50 Å)", "C11": "3 H at 1.09 Å and 1 O at 1.42 Å", "C12": "1 H at 1.09 Å, 1 N at 1.46 Å and 2 C at 1.52 and 1.54 Å", "C13": "3 H at 1.09 Å and 1 C at 1.51 Å", "C14": "1 O at 1.24 Å, 1 N at 1.36 Å and 1 C at 1.50 Å", "C15": "3 H (1 at 1.08 and 2 at 1.09 Å) and 1 N at 1.46 Å", "H1, H2, H3, H4, H5, H6, H7, H8, H9, H10, H11, H12, H13, H14, H15, H16, H17, H18, H19 and H20": "1 C at 1.08 to 1.11 Å", "O1 and O2": "2 C at 1.39 to 1.43 Å (112 to 113° apart)", "O3": "1 C at 1.24 Å", "N": "3 C (1 at 1.36 and 2 at 1.46 Å)", "Br": "1 C at 1.90 Å"}, "lowest_mixture_of_other_formulas": [{"formula": "CH4", "space_group": "I-43m", "share_of_atoms": 0.312, "formation_energy_eV_per_atom": -0.258, "structure_is_from": "the Materials Project"}, {"formula": "C", "share_of_atoms": 0.312}, {"formula": "H2O", "space_group": "R-3", "share_of_atoms": 0.225, "formation_energy_eV_per_atom": -1.067, "structure_is_from": "the Materials Project"}, {"formula": "NH4Br", "space_group": "P-43m", "share_of_atoms": 0.15, "formation_energy_eV_per_atom": -0.6, "structure_is_from": "the Materials Project"}], "energy_above_that_mixture_meV_per_atom": 202}, "structure": {"cell": {"a": 8.252, "b": 10.349, "c": 8.891, "beta": 107.94}, "sites": [["C", "2a", 0.0041, -0.0004, 0.2474], ["C", "2a", 0.0539, 0.4373, 0.9143], ["C", "2a", 0.0474, 0.5879, 0.3491], ["C", "2a", 0.0578, 0.8708, 0.6355], ["C", "2a", 0.0856, 1, 0.6778], ["C", "2a", 0.1082, 0.3299, 0.4378], ["C", "2a", 0.1947, 0.0256, 0.3006], ["C", "2a", 0.2121, 0.5462, 0.4269], ["C", "2a", 0.2219, 0.8572, 0.1088], ["C", "2a", 0.2432, 0.4173, 0.473], ["C", "2a", 0.298, 0.3545, 0.1016], ["C", "2a", 0.2931, 0.9059, 0.2797], ["C", "2a", 0.3124, 0.7392, 0.0754], ["C", "2a", 0.4212, 0.3681, 0.5444], ["C", "2a", 0.4654, 0.5355, 0.7535], ["H", "2a", 0.0297, 0.4335, 0.6712], ["H", "2a", 0.0228, 0.6866, 0.3078], ["H", "2a", 0.0419, 0.5042, 1.0076], ["H", "2a", 0.0665, 0.5895, 0.7555], ["H", "2a", 0.1638, 0.8041, 0.6566], ["H", "2a", 0.1334, 0.2296, 0.4716], ["H", "2a", 0.2238, 0.277, 0.1316], ["H", "2a", 0.2229, 0.105, 0.2314], ["H", "2a", 0.24, 0.056, 0.424], ["H", "2a", 0.2282, 0.9352, 0.0267], ["H", "2a", 0.254, 0.7063, 0.9541], ["H", "2a", 0.3096, 0.434, 0.1854], ["H", "2a", 0.2752, 0.8285, 0.3566], ["H", "2a", 0.3169, 0.6145, 0.4495], ["H", "2a", 0.3065, 0.6605, 0.1556], ["H", "2a", 0.3321, 0.5207, 0.7424], ["H", "2a", 0.4246, 0.3195, 0.1094], ["H", "2a", 0.446, 0.7621, 0.092], ["H", "2a", 0.4845, 0.6309, 0.7091], ["H", "2a", 0.4641, 0.0301, 0.1209], ["O", "2a", 0.0468, 0.8253, 0.0822], ["O", "2a", 0.2212, 0.3976, 0.9437], ["O", "2a", 0.4685, 0.2738, 0.4836], ["N", "2a", 0.4757, 0.9326, 0.3294], ["Br", "2a", 0.3119, 0.0608, 0.7702]], "relaxed_in": "r²SCAN+rVV10", "before_relaxation": {"source": "a measured one from the Crystallography Open Database", "space_group": "P2_1", "cell": {"a": 8.41, "b": 10.49, "c": 9.314, "beta": 107.81}, "sites": [["C", "2a", 0.0148, 0, 0.2419], ["C", "2a", 0.037, 0.4358, 0.9091], ["C", "2a", 0.0481, 0.5721, 0.3428], ["C", "2a", 0.0476, 0.863, 0.6182], ["C", "2a", 0.0782, 0.9865, 0.6721], ["C", "2a", 0.1168, 0.3287, 0.4551], ["C", "2a", 0.2021, 0.025, 0.2969], ["C", "2a", 0.2104, 0.537, 0.42], ["C", "2a", 0.2355, 0.8574, 0.1198], ["C", "2a", 0.2459, 0.4148, 0.4762], ["C", "2a", 0.2735, 0.3461, 0.0875], ["C", "2a", 0.3001, 0.9084, 0.2804], ["C", "2a", 0.3228, 0.7386, 0.0921], ["C", "2a", 0.4223, 0.3709, 0.546], ["C", "2a", 0.4562, 0.5335, 0.746], ["H", "2a", 0.0155, 0.4465, 0.6856], ["H", "2a", 0.0253, 0.6533, 0.3016], ["H", "2a", 0.0274, 0.4956, 0.9869], ["H", "2a", 0.0445, 0.5802, 0.765], ["H", "2a", 0.1343, 0.8049, 0.6306], ["H", "2a", 0.1403, 0.2458, 0.4907], ["H", "2a", 0.2114, 0.2724, 0.1], ["H", "2a", 0.2284, 0.0947, 0.2395], ["H", "2a", 0.2347, 0.0504, 0.4021], ["H", "2a", 0.2451, 0.9241, 0.0493], ["H", "2a", 0.267, 0.7066, 0.9929], ["H", "2a", 0.2699, 0.4093, 0.1609], ["H", "2a", 0.2784, 0.8426, 0.3468], ["H", "2a", 0.2963, 0.596, 0.434], ["H", "2a", 0.3203, 0.6751, 0.1656], ["H", "2a", 0.3384, 0.522, 0.7276], ["H", "2a", 0.3874, 0.3224, 0.101], ["H", "2a", 0.4366, 0.7584, 0.1002], ["H", "2a", 0.4763, 0.6157, 0.7095], ["H", "2a", 0.4875, 0.0281, 0.1477], ["O", "2a", 0.0635, 0.8265, 0.0925], ["O", "2a", 0.2016, 0.397, 0.9392], ["O", "2a", 0.475, 0.2795, 0.4904], ["N", "2a", 0.4807, 0.9341, 0.3326], ["Br", "2a", 0.3016, 0.0378, 0.7662]]}}, "measured": ["Measured at 296 K: a = 8.410 Å, b = 10.490 Å, c = 9.314 Å and β = 107.81° (Journal of the American Chemical Society, 2008; COD 4107427). The relaxed volume is 7.7% smaller. In the measured cell, the relaxed fractional coordinates put every atom but H within 0.22 Å of its measured place, and every H within 0.41 Å. A measured place of H is often rough, above all where it was found with X-rays, which hardly see H and put it too near the atom that it is bonded to."], "notes_on_the_results": {"notes": ["DFT reaches this structure both by itself and after a learned potential has taken the relaxation's first steps. No distortion of lower symmetry was looked for, except any that an order of spins or orbitals brings, so the crystal may be unstable against one.", "Its volume ends 8% smaller than in the measured structure from which it began. The calculation leaves out thermal and zero-point expansion.", "The strongest bonds, judged by their lengths, form separate C₁₅H₂₀O₃NBr groups, and the shortest contact between those is H–H at 1.99 Å. Between atoms other than H it is C–O at 3.33 Å.", "No moments survive from a start with parallel spins.", "The band gap is indirect, from the zone-boundary point k = (0, 0, 0.5) to the zone-boundary point k = (0.5, 0, −0.5). The least direct gap lies at the zone-boundary point k = (0.5, 0, 0). Here k is in the reciprocal axes of the conventional cell."]}, "run_times": {"relaxation_and_ground_state": ["The learned potential PET-MAD, first guess at the structure, which DFT may not use (80 atoms): 56 s on 4 vCPUs (Intel Xeon).", "r²SCAN+rVV10 single point, 2 runs (80 atoms, 16 k-points, spin-polarised): 17 to 19 s each on 16 vCPUs (AMD EPYC).", "r²SCAN+rVV10 relaxation, 4 runs (80 atoms): from 25 s (8 k-points, 12 steps) to 71 s (60 k-points, 2 steps) on 16 vCPUs, summing to 3.1 min.", "r²SCAN+rVV10 single point with band energies, 2 runs (80 atoms, 16 k-points): 18 s (bands at 35 k-points) and 62 s (bands at 63 k-points) on 16 vCPUs.", "Together these used 85 vCPU-minutes."]}}